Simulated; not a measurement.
{"formula": "YZr2Rh3", "space_group": "P4/mmm", "property": "electric field gradients and quadrupole couplings", "method": {"name": "r²SCAN", "program": "dft", "known_error": "In our tests on 74 crystals, 83 quadrupole couplings of various elements lay typically 10% from the measured ones, and within 25% four times in five, though small ones can be far off."}, "notes": ["The gradients are for atoms at rest. Vzz is the tensor's principal value of largest size. A coupling is the size of eQVzz/h, for the isotope's tabulated quadrupole moment Q (Stone, IAEA, INDC(NDS)-0833, 2021). A site's number counts its element's sites in the structure's order."], "caution": "Some of these results are doubtful; see the notes after them.", "structure": {"cell": {"a": 3.284, "c": 10.339}, "sites": [["Y", "1a", 0, 0, 0], ["Zr", "2g", 0, 0, 0.3377], ["Rh", "1d", 0.5, 0.5, 0.5], ["Rh", "2h", 0.5, 0.5, 0.1947]], "relaxed_in": "r²SCAN", "starting_structure": "a calculated one from the Alexandria database"}, "values": {"sites": {"Y": {"Vzz_1e21_V_per_m2": -6.4, "asymmetry": 0.0}, "Zr": {"Vzz_1e21_V_per_m2": 0.56, "asymmetry": 0.0, "Vzz_axis": "along c", "isotope": "91Zr", "quadrupole_coupling_size_MHz": 2.4, "highest_NQR_line_MHz": 0.721}, "Rh1": {"Vzz_1e21_V_per_m2": -1.91, "asymmetry": 0.0}, "Rh2": {"Vzz_1e21_V_per_m2": -2.12, "asymmetry": 0.0}}}, "ground_state": {"method": "r²SCAN", "program": "dft", "energy_above_hull_meV_per_atom": 29, "magnetic_order": "none"}, "notes_on_the_results": {"notes": ["At Y, Rh1 and Rh2, a coarser mesh of k-points may change the gradient by up to a quarter, or by 0.04 × 10²¹ V/m² where it is small."]}, "run_times": {"this_property": ["r²SCAN single point with electric field gradients (6 atoms, 3,528 k-points): 11 s on 16 vCPUs (AMD EPYC).", "r²SCAN single point with electric field gradients (6 atoms, 1,600 k-points): 23 s on 4 vCPUs (AMD EPYC).", "Together these used 4.5 vCPU-minutes."]}}